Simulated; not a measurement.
{"formula": "Cu2P2O7", "space_group": "C2/m", "property": "altermagnetism and spin splitting", "method": {"name": "r²SCAN+U (U = 3 eV on Cu)", "program": "dft", "known_error": "Its classing of a given order agreed with a second analysis for all 137 antiferromagnets in our tests, so it is as sure as the calculated order and structure."}, "notes": ["These values belong to the calculated collinear order, which may well not be the real one, and another order would have others.", "The remaining notes are on the crystal's structure and ground state.", "In our tests on ten oxides and oxychlorides of divalent Cu, the gap in r²SCAN with a U missed measured ones by 0.4 eV on average, and was from 1.0 too narrow to 0.4 too wide.", "r²SCAN+U can choose the wrong magnetic order, or give one to a crystal that really has none."], "structure": {"cell": {"a": 6.892, "b": 8.129, "c": 4.571, "beta": 109.56}, "sites": [["Cu", "4g", 0, 0.3119, 0], ["P", "4i", 0.2008, 0, 0.4081], ["O", "2c", 0, 0, 0.5], ["O", "4i", 0.3794, 0, 0.7209], ["O", "8j", 0.204, 0.1549, 0.2269]], "relaxed_in": "r²SCAN+U (U = 3 eV on Cu)", "starting_structure": "a calculated one from the Open Quantum Materials Database"}, "values": {"is_altermagnet": false, "largest_spin_moment_within_a_sphere_μB": 0.76}, "ground_state": {"method": "r²SCAN+U", "program": "dft", "energy_above_hull_meV_per_atom": 0, "magnetic_order": "antiferromagnetic"}, "notes_on_the_results": {"notes": ["In the calculated order, spins are opposed in all of the Cu–Cu pairs at 3.06 Å and in all at 3.59 Å. The real crystal's pattern can be another.", "It isn't an altermagnet, since a translation takes one spin's atoms to the other's, which makes the two spins' bands the same at every k-point. None of the orders that were searched is one.", "The remaining notes are on the crystal's structure and ground state.", "The crystal's relaxation began in space group P1 with 11 atoms in the primitive cell, and ended within 0.03 Å of the higher symmetry of space group C2/m."]}}